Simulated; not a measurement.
{"material": "amorphous BScO₃ on 4H-SiC", "family": "amorphous insulators on GaN and silicon carbide", "design": {"channel": "4H-SiC", "host": "Sc", "guest": "B", "share": 0.5, "nitrogen": 0}, "what": "one periodic stack of amorphous BScO₃ and 4H-SiC(0001), with two interfaces", "formula": "Sc22B22C120H24O78Si120", "method": "Quenched from the melt with the learned potential PET-MAD, and partly relaxed in r²SCAN with the channel's inner planes held. The barriers use this stack's line-up, HSE06 edges for the channel, and dielectric-dependent PBE0 edges for the vibrating glass. The channel is two mirrored halves, whose backs are capped with hydrogen and face each other across a gap.", "check_against_measurements": {"summary": "Barriers for holes were compared with 18 photoemission values from three groups, mostly of simple oxides on GaN. A change of insulator within one group's values was 0.63 eV off, against 1.03 eV for predicting no change, but among the metal oxides alone it was hardly better than predicting no change. Barriers for electrons failed the same check (1.6 eV off, no better than no change), and oxynitrides, the interface's own dipole and the other properties are unchecked.", "properties": {"barrier for holes": {"bar": "missed, with an error in a change of 0.63 eV, where 0.5 was allowed and predicting no change gives 1.03", "least_change_taken_as_resolved": "0.65 eV"}}, "failed": {"barrier for electrons": "an error in a change of 1.63 eV, against a bar of 0.50 and 1.60 for predicting no change"}}, "known_limit": "Against 12 measured cases on GaN and SiC, ten of this method's conduction edges were within about 0.8 eV, as often high as low. MgO's was about 3 eV too low, and that of an oxide of Al and Ti 1.5 eV too high. So a change in the barrier for electrons between insulators was no better than predicting none.", "caveats": ["By our own rule, a cell is partly crystallised if its cations' strongest Bragg peak is over half a perfect crystal's. Glassy ones have 0.15 to 0.4 of it, and some lie between.", "The hybrid's gaps of these glasses can miss those of real films by about 2 eV either way. Silica's is 9.9 eV against a measured 8.9 (Afanas'ev and Stesmans, 2000), and MgO's barriers on GaN are 2.3 eV for holes and 0.1 for electrons, against a measured 1.2 and 2.8 (Supardan and colleagues, 2019)."], "quench_ps": 14.1, "partly_crystallised": false, "strongest_bragg_peak_of_the_cations": 0.156, "barriers_ev": {"electrons": 2.224, "holes": 2.128}, "r2scan_gap_at_one_k_point_ev": 3.068, "largest_force_left_ev_angstrom": 0.12, "structure_from_learned_potential": {"lattice_angstrom": [[9.228, 5.328, 0.0], [-9.228, 5.328, 0.0], [0.0, 0.0, 44.176]], "sites_fractional": [["Si", 0.0045, 0.4985, 0.6174], ["Si", 0.1655, 0.8341, 0.6184], ["Si", 0.9971, 0.9966, 0.62], ["Si", 0.1671, 0.327, 0.6207], ["Si", 0.3267, 0.6666, 0.6209], ["Si", 0.3319, 0.1704, 0.6208], ["Si", 0.5084, 0.5072, 0.6216], ["Si", 0.6649, 0.8283, 0.621], ["Si", 0.5023, 0.0073, 0.6218], ["Si", 0.6714, 0.3351, 0.6203], ["Si", 0.8381, 0.6652, 0.6199], ["Si", 0.8338, 0.1647, 0.6215], ["C", 0.1673, 0.6683, 0.6043], ["C", 0.3349, 0.004, 0.6067], ["C", 0.1647, 0.1634, 0.6055], ["C", 0.3345, 0.5007, 0.6086], ["C", 0.4979, 0.8338, 0.6085], ["C", 0.502, 0.3365, 0.6075], ["C", 0.6706, 0.6673, 0.6055], ["C", 0.8302, 0.9971, 0.6068], ["C", 0.6691, 0.1674, 0.6064], ["C", 0.8368, 0.4992, 0.6054], ["C", 0.9995, 0.8334, 0.6052], ["C", 0.0018, 0.3289, 0.6061], ["Si", 0.1671, 0.6672, 0.5624], ["Si", 0.3339, 0.0013, 0.5636], ["Si", 0.1661, 0.1659, 0.5631], ["Si", 0.3336, 0.5002, 0.5641], ["Si", 0.4994, 0.8335, 0.5642], ["Si", 0.5003, 0.3341, 0.5639], ["Si", 0.6674, 0.6668, 0.5632], ["Si", 0.8325, 0.9993, 0.5637], ["Si", 0.6671, 0.1666, 0.5636], ["Si", 0.8336, 0.4999, 0.563], ["Si", 0.9996, 0.8334, 0.5629], ["Si", 0.0001, 0.3317, 0.5633], ["C", 0.1667, 0.5, 0.5492], ["C", 0.3333, 0.8333, 0.5492], ["C", 0.1667, 1.0, 0.5492], ["C", 0.3333, 0.3333, 0.5492], ["C", 0.5, 0.6667, 0.5492], ["C", 0.5, 0.1667, 0.5492], ["C", 0.6667, 0.5, 0.5492], ["C", 0.8333, 0.8333, 0.5492], ["C", 0.6667, 1.0, 0.5492], ["C", 0.8333, 0.3333, 0.5492], ["C", 0.0, 0.6667, 0.5492], ["C", 0.0, 0.1667, 0.5492], ["Si", 0.1667, 0.5, 0.5064], ["Si", 0.3333, 0.8333, 0.5064], ["Si", 0.1667, 1.0, 0.5064], ["Si", 0.3333, 0.3333, 0.5064], ["Si", 0.5, 0.6667, 0.5064], ["Si", 0.5, 0.1667, 0.5064], ["Si", 0.6667, 0.5, 0.5064], ["Si", 0.8333, 0.8333, 0.5064], ["Si", 0.6667, 1.0, 0.5064], ["Si", 0.8333, 0.3333, 0.5064], ["Si", 0.0, 0.6667, 0.5064], ["Si", 0.0, 0.1667, 0.5064], ["C", 0.1667, 0.6667, 0.4921], ["C", 0.3333, 0.0, 0.4921], ["C", 0.1667, 0.1667, 0.4921], ["C", 0.3333, 0.5, 0.4921], ["C", 0.5, 0.8333, 0.4921], ["C", 0.5, 0.3333, 0.4921], ["C", 0.6667, 0.6667, 0.4921], ["C", 0.8333, 0.0, 0.4921], ["C", 0.6667, 0.1667, 0.4921], ["C", 0.8333, 0.5, 0.4921], ["C", 0.0, 0.8333, 0.4921], ["C", 0.0, 0.3333, 0.4921], ["Si", 0.1667, 0.6667, 0.4493], ["Si", 0.3333, 0.0, 0.4493], ["Si", 0.1667, 0.1667, 0.4493], ["Si", 0.3333, 0.5, 0.4493], ["Si", 0.5, 0.8333, 0.4493], ["Si", 0.5, 0.3333, 0.4493], ["Si", 0.6667, 0.6667, 0.4493], ["Si", 0.8333, 0.0, 0.4493], ["Si", 0.6667, 0.1667, 0.4493], ["Si", 0.8333, 0.5, 0.4493], ["Si", 0.0, 0.8333, 0.4493], ["Si", 0.0, 0.3333, 0.4493], ["C", 1.0, 0.5, 0.4352], ["C", 0.1667, 0.8333, 0.4352], ["C", 0.0, 0.0, 0.4352], ["C", 0.1667, 0.3333, 0.4352], ["C", 0.3333, 0.6667, 0.4352], ["C", 0.3333, 0.1667, 0.4352], ["C", 0.5, 0.5, 0.4352], ["C", 0.6667, 0.8333, 0.4352], ["C", 0.5, 1.0, 0.4352], ["C", 0.6667, 0.3333, 0.4352], ["C", 0.8333, 0.6667, 0.4352], ["C", 0.8333, 0.1667, 0.4352], ["Si", 1.0, 0.5, 0.3924], ["Si", 0.1667, 0.8333, 0.3924], ["Si", 0.0, 0.0, 0.3924], ["Si", 0.1667, 0.3333, 0.3924], ["Si", 0.3333, 0.6667, 0.3924], ["Si", 0.3333, 0.1667, 0.3924], ["Si", 0.5, 0.5, 0.3924], ["Si", 0.6667, 0.8333, 0.3924], ["Si", 0.5, 1.0, 0.3924], ["Si", 0.6667, 0.3333, 0.3924], ["Si", 0.8333, 0.6667, 0.3924], ["Si", 0.8333, 0.1667, 0.3924], ["C", 0.1667, 0.6667, 0.3781], ["C", 0.3333, 0.0, 0.3781], ["C", 0.1667, 0.1667, 0.3781], ["C", 0.3333, 0.5, 0.3781], ["C", 0.5, 0.8333, 0.3781], ["C", 0.5, 0.3333, 0.3781], ["C", 0.6667, 0.6667, 0.3781], ["C", 0.8333, 0.0, 0.3781], ["C", 0.6667, 0.1667, 0.3781], ["C", 0.8333, 0.5, 0.3781], ["C", 0.0, 0.8333, 0.3781], ["C", 0.0, 0.3333, 0.3781], ["H", 0.1667, 0.6667, 0.3539], ["H", 0.3333, 0.0, 0.3539], ["H", 0.1667, 0.1667, 0.3539], ["H", 0.3333, 0.5, 0.3539], ["H", 0.5, 0.8333, 0.3539], ["H", 0.5, 0.3333, 0.3539], ["H", 0.6667, 0.6667, 0.3539], ["H", 0.8333, 0.0, 0.3539], ["H", 0.6667, 0.1667, 0.3539], ["H", 0.8333, 0.5, 0.3539], ["H", 0.0, 0.8333, 0.3539], ["H", 0.0, 0.3333, 0.3539], ["Si", 0.9895, 0.4977, 0.9994], ["Si", 0.161, 0.8331, 0.9983], ["Si", 0.0007, 0.0006, 0.9992], ["Si", 0.1693, 0.3382, 0.0005], ["Si", 0.3259, 0.6594, 0.0001], ["Si", 0.3353, 0.1639, 0.0006], ["Si", 0.5026, 0.5064, 0.0008], ["Si", 0.6628, 0.8273, 0.0027], ["Si", 0.4973, 0.0019, 0.0008], ["Si", 0.67, 0.3359, 0.0005], ["Si", 0.8352, 0.6704, 0.999], ["Si", 0.8299, 0.164, 0.9989], ["C", 0.1605, 0.6648, 0.0127], ["C", 0.3295, 0.9966, 0.0148], ["C", 0.1682, 0.1683, 0.0128], ["C", 0.3344, 0.5006, 0.0157], ["C", 0.4951, 0.8314, 0.0131], ["C", 0.5002, 0.3346, 0.0128], ["C", 0.6684, 0.6664, 0.0158], ["C", 0.8318, 0.9982, 0.0137], ["C", 0.6656, 0.1666, 0.0143], ["C", 0.8309, 0.5022, 0.0152], ["C", 1.0, 0.8362, 0.0143], ["C", 0.9973, 0.3331, 0.013], ["Si", 0.165, 0.6662, 0.0563], ["Si", 0.3321, 0.9989, 0.0572], ["Si", 0.1669, 0.1667, 0.0566], ["Si", 0.3336, 0.5002, 0.0576], ["Si", 0.4986, 0.8328, 0.0569], ["Si", 0.5001, 0.3337, 0.0567], ["Si", 0.6675, 0.6665, 0.0577], ["Si", 0.8335, 0.9997, 0.0569], ["Si", 0.6669, 0.1669, 0.057], ["Si", 0.8332, 0.5007, 0.0573], ["Si", 0.0, 0.8339, 0.0568], ["Si", 0.9992, 0.3336, 0.0565], ["C", 0.1667, 0.5, 0.0711], ["C", 0.3333, 0.8333, 0.0711], ["C", 0.1667, 1.0, 0.0711], ["C", 0.3333, 0.3333, 0.0711], ["C", 0.5, 0.6667, 0.0711], ["C", 0.5, 0.1667, 0.0711], ["C", 0.6667, 0.5, 0.0711], ["C", 0.8333, 0.8333, 0.0711], ["C", 0.6667, 1.0, 0.0711], ["C", 0.8333, 0.3333, 0.0711], ["C", 0.0, 0.6667, 0.0711], ["C", 0.0, 0.1667, 0.0711], ["Si", 0.1667, 0.5, 0.114], ["Si", 0.3333, 0.8333, 0.114], ["Si", 0.1667, 1.0, 0.114], ["Si", 0.3333, 0.3333, 0.114], ["Si", 0.5, 0.6667, 0.114], ["Si", 0.5, 0.1667, 0.114], ["Si", 0.6667, 0.5, 0.114], ["Si", 0.8333, 0.8333, 0.114], ["Si", 0.6667, 1.0, 0.114], ["Si", 0.8333, 0.3333, 0.114], ["Si", 0.0, 0.6667, 0.114], ["Si", 0.0, 0.1667, 0.114], ["C", 0.1667, 0.6667, 0.1283], ["C", 0.3333, 0.0, 0.1283], ["C", 0.1667, 0.1667, 0.1283], ["C", 0.3333, 0.5, 0.1283], ["C", 0.5, 0.8333, 0.1283], ["C", 0.5, 0.3333, 0.1283], ["C", 0.6667, 0.6667, 0.1283], ["C", 0.8333, 0.0, 0.1283], ["C", 0.6667, 0.1667, 0.1283], ["C", 0.8333, 0.5, 0.1283], ["C", 0.0, 0.8333, 0.1283], ["C", 0.0, 0.3333, 0.1283], ["Si", 0.1667, 0.6667, 0.171], ["Si", 0.3333, 0.0, 0.171], ["Si", 0.1667, 0.1667, 0.171], ["Si", 0.3333, 0.5, 0.171], ["Si", 0.5, 0.8333, 0.171], ["Si", 0.5, 0.3333, 0.171], ["Si", 0.6667, 0.6667, 0.171], ["Si", 0.8333, 0.0, 0.171], ["Si", 0.6667, 0.1667, 0.171], ["Si", 0.8333, 0.5, 0.171], ["Si", 0.0, 0.8333, 0.171], ["Si", 0.0, 0.3333, 0.171], ["C", 1.0, 0.5, 0.1851], ["C", 0.1667, 0.8333, 0.1851], ["C", 0.0, 0.0, 0.1851], ["C", 0.1667, 0.3333, 0.1851], ["C", 0.3333, 0.6667, 0.1851], ["C", 0.3333, 0.1667, 0.1851], ["C", 0.5, 0.5, 0.1851], ["C", 0.6667, 0.8333, 0.1851], ["C", 0.5, 1.0, 0.1851], ["C", 0.6667, 0.3333, 0.1851], ["C", 0.8333, 0.6667, 0.1851], ["C", 0.8333, 0.1667, 0.1851], ["Si", 1.0, 0.5, 0.228], ["Si", 0.1667, 0.8333, 0.228], ["Si", 0.0, 0.0, 0.228], ["Si", 0.1667, 0.3333, 0.228], ["Si", 0.3333, 0.6667, 0.228], ["Si", 0.3333, 0.1667, 0.228], ["Si", 0.5, 0.5, 0.228], ["Si", 0.6667, 0.8333, 0.228], ["Si", 0.5, 1.0, 0.228], ["Si", 0.6667, 0.3333, 0.228], ["Si", 0.8333, 0.6667, 0.228], ["Si", 0.8333, 0.1667, 0.228], ["C", 0.1667, 0.6667, 0.2423], ["C", 0.3333, 0.0, 0.2423], ["C", 0.1667, 0.1667, 0.2423], ["C", 0.3333, 0.5, 0.2423], ["C", 0.5, 0.8333, 0.2423], ["C", 0.5, 0.3333, 0.2423], ["C", 0.6667, 0.6667, 0.2423], ["C", 0.8333, 0.0, 0.2423], ["C", 0.6667, 0.1667, 0.2423], ["C", 0.8333, 0.5, 0.2423], ["C", 0.0, 0.8333, 0.2423], ["C", 0.0, 0.3333, 0.2423], ["H", 0.1667, 0.6667, 0.2665], ["H", 0.3333, 0.0, 0.2665], ["H", 0.1667, 0.1667, 0.2665], ["H", 0.3333, 0.5, 0.2665], ["H", 0.5, 0.8333, 0.2665], ["H", 0.5, 0.3333, 0.2665], ["H", 0.6667, 0.6667, 0.2665], ["H", 0.8333, 0.0, 0.2665], ["H", 0.6667, 0.1667, 0.2665], ["H", 0.8333, 0.5, 0.2665], ["H", 0.0, 0.8333, 0.2665], ["H", 0.0, 0.3333, 0.2665], ["B", 0.2252, 0.4928, 0.9486], ["Sc", 0.0988, 0.7973, 0.8612], ["O", 0.0731, 0.9631, 0.8391], ["O", 0.202, 0.4315, 0.7477], ["B", 0.4044, 0.06, 0.9488], ["Sc", 0.9013, 0.4855, 0.8207], ["O", 0.4848, 0.1471, 0.8074], ["O", 0.5978, 0.9536, 0.8034], ["O", 0.4877, 0.0161, 0.9636], ["B", 0.3439, 0.5443, 0.7519], ["O", 0.4294, 0.3141, 0.8857], ["Sc", 0.6137, 0.7685, 0.8785], ["O", 0.219, 0.401, 0.8166], ["O", 0.8141, 0.4808, 0.9192], ["O", 0.7438, 0.767, 0.7853], ["O", 0.5911, 0.3738, 0.835], ["O", 0.4338, 0.7808, 0.8872], ["O", 0.185, 0.3626, 0.9639], ["Sc", 0.7767, 0.1493, 0.8176], ["O", 0.1707, 0.1698, 0.898], ["B", 0.7819, 0.674, 0.8561], ["O", 0.1394, 0.2151, 0.7772], ["O", 0.6586, 0.0621, 0.8585], ["O", 0.3883, 0.6426, 0.7285], ["O", 0.0222, 0.8704, 0.7744], ["O", 0.5822, 0.2808, 0.7106], ["O", 0.9513, 0.9349, 0.7184], ["O", 0.9897, 0.2187, 0.7381], ["O", 0.6584, 0.5855, 0.8717], ["B", 0.8132, 0.4333, 0.9476], ["O", 0.9913, 0.9902, 0.6572], ["O", 0.8488, 0.6617, 0.6565], ["O", 0.0323, 0.4994, 0.6538], ["O", 0.1845, 0.1872, 0.7022], ["O", 0.9161, 0.0872, 0.8325], ["B", 0.7048, 0.1928, 0.8723], ["O", 0.8818, 0.6324, 0.8503], ["O", 0.3029, 0.0343, 0.7705], ["O", 0.9543, 0.4924, 0.9617], ["O", 0.8016, 0.8098, 0.8493], ["Sc", 0.8166, 0.9841, 0.9413], ["O", 0.9814, 0.3546, 0.8051], ["Sc", 0.6881, 0.1927, 0.6877], ["B", 0.2935, 0.2979, 0.8881], ["O", 0.1303, 0.784, 0.8113], ["O", 0.1994, 0.925, 0.7093], ["Sc", 0.9993, 0.6894, 0.9292], ["O", 0.121, 0.6846, 0.8945], ["O", 0.1249, 0.6127, 0.6998], ["Sc", 0.1624, 0.0319, 0.7394], ["O", 0.4777, 0.875, 0.7084], ["Sc", 0.3286, 0.88, 0.6859], ["B", 0.4594, 0.1245, 0.772], ["B", 0.5986, 0.2822, 0.8143], ["O", 0.5036, 0.0275, 0.6588], ["O", 0.2939, 0.235, 0.819], ["B", 0.8397, 0.1349, 0.7422], ["O", 0.4966, 0.6519, 0.8394], ["O", 0.5394, 0.5373, 0.659], ["O", 0.1596, 0.8296, 0.655], ["O", 0.8445, 0.677, 0.9628], ["Sc", 0.9774, 0.0235, 0.8713], ["O", 0.6203, 0.1911, 0.8961], ["O", 0.774, 0.0953, 0.7148], ["B", 0.1497, 0.586, 0.6707], ["O", 0.0039, 0.0093, 0.9615], ["O", 0.7284, 0.3132, 0.8021], ["Sc", 0.9536, 0.0999, 0.6927], ["Sc", 0.6537, 0.3917, 0.8832], ["O", 0.54, 0.0651, 0.7596], ["O", 0.3061, 0.6275, 0.9636], ["O", 0.2806, 0.4073, 0.8749], ["O", 0.0251, 0.869, 0.9021], ["O", 0.4992, 0.2691, 0.7618], ["Sc", 0.9096, 0.9252, 0.8089], ["B", 0.0317, 0.7568, 0.7895], ["O", 0.8351, 0.1608, 0.6586], ["Sc", 0.0044, 0.8334, 0.6851], ["B", 0.112, 0.2957, 0.7558], ["B", 0.6029, 0.9885, 0.7716], ["O", 0.3453, 0.141, 0.9631], ["O", 0.6722, 0.4905, 0.7396], ["B", 0.1058, 0.4272, 0.8214], ["O", 0.8021, 0.3227, 0.8596], ["O", 0.5174, 0.5389, 0.9641], ["B", 0.6268, 0.6767, 0.6736], ["O", 0.1492, 0.8375, 0.9612], ["O", 0.6842, 0.3412, 0.6568], ["Sc", 0.8136, 0.6989, 0.7499], ["O", 0.8689, 0.4156, 0.7039], ["O", 0.8199, 0.1469, 0.9623], ["O", 0.9197, 0.6214, 0.7828], ["O", 0.2909, 0.6629, 0.6589], ["Sc", 0.1636, 0.0251, 0.9295], ["O", 0.5562, 0.8477, 0.7566], ["O", 0.9328, 0.6544, 0.7141], ["Sc", 0.2401, 0.5893, 0.8824], ["B", 0.2166, 0.2812, 0.804], ["Sc", 0.4366, 0.4417, 0.8435], ["B", 0.5868, 0.6677, 0.9483], ["Sc", 0.2676, 0.0219, 0.8164], ["O", 0.1151, 0.5283, 0.8416], ["B", 0.4765, 0.7907, 0.7307], ["O", 0.355, 0.0218, 0.9205], ["O", 0.6549, 0.8015, 0.658], ["O", 0.4226, 0.5572, 0.7763], ["Sc", 0.4552, 0.9755, 0.8841], ["Sc", 0.5528, 0.7401, 0.798], ["O", 0.1701, 0.3019, 0.6583], ["B", 0.2311, 0.2266, 0.6735], ["O", 0.805, 0.9702, 0.8982], ["O", 0.5953, 0.6819, 0.9191], ["O", 0.6545, 0.8053, 0.965], ["O", 0.6893, 0.3438, 0.9634], ["B", 0.5841, 0.3424, 0.7385], ["O", 0.7773, 0.0895, 0.7693], ["O", 0.3185, 0.1869, 0.6579], ["O", 0.683, 0.6741, 0.7003], ["B", 0.9745, 0.5523, 0.7074], ["O", 0.1847, 0.4881, 0.9206], ["O", 0.3085, 0.9501, 0.8557], ["Sc", 0.7176, 0.4953, 0.692]]}, "structure_after_r2scan": {"lattice_angstrom": [[9.228, 5.328, 0.0], [-9.228, 5.328, 0.0], [0.0, 0.0, 44.176]], "sites_fractional": [["Si", 0.0037, 0.4965, 0.6178], ["Si", 0.1662, 0.834, 0.6186], ["Si", 0.9974, 0.9967, 0.6197], ["Si", 0.1661, 0.326, 0.6205], ["Si", 0.3274, 0.6649, 0.6203], ["Si", 0.3325, 0.17, 0.6203], ["Si", 0.5083, 0.5054, 0.6213], ["Si", 0.6645, 0.8266, 0.6209], ["Si", 0.4989, 0.0023, 0.6211], ["Si", 0.6697, 0.3315, 0.6212], ["Si", 0.839, 0.6644, 0.6203], ["Si", 0.8311, 0.1621, 0.6217], ["C", 0.1666, 0.667, 0.6045], ["C", 0.3338, 0.0029, 0.6063], ["C", 0.165, 0.1632, 0.6052], ["C", 0.3341, 0.4989, 0.6084], ["C", 0.4977, 0.8315, 0.6079], ["C", 0.5026, 0.3354, 0.6074], ["C", 0.6711, 0.6662, 0.6055], ["C", 0.8298, 0.9959, 0.6068], ["C", 0.6669, 0.1649, 0.6065], ["C", 0.8356, 0.4969, 0.606], ["C", 0.0, 0.8328, 0.6054], ["C", 0.0002, 0.3272, 0.6063], ["Si", 0.1668, 0.667, 0.5626], ["Si", 0.3336, 0.0011, 0.5635], ["Si", 0.1661, 0.1657, 0.5631], ["Si", 0.3335, 0.4998, 0.5641], ["Si", 0.4995, 0.833, 0.564], ["Si", 0.5007, 0.334, 0.564], ["Si", 0.6678, 0.6666, 0.5633], ["Si", 0.8323, 0.999, 0.5638], ["Si", 0.6668, 0.1663, 0.5638], ["Si", 0.8334, 0.4993, 0.5634], ["Si", 0.9996, 0.8332, 0.5631], ["Si", 0.9996, 0.3313, 0.5634], ["C", 0.1667, 0.5, 0.5492], ["C", 0.3333, 0.8333, 0.5492], ["C", 0.1667, 1.0, 0.5492], ["C", 0.3333, 0.3333, 0.5492], ["C", 0.5, 0.6667, 0.5492], ["C", 0.5, 0.1667, 0.5492], ["C", 0.6667, 0.5, 0.5492], ["C", 0.8333, 0.8333, 0.5492], ["C", 0.6667, 1.0, 0.5492], ["C", 0.8333, 0.3333, 0.5492], ["C", 0.0, 0.6667, 0.5492], ["C", 0.0, 0.1667, 0.5492], ["Si", 0.1667, 0.5, 0.5064], ["Si", 0.3333, 0.8333, 0.5064], ["Si", 0.1667, 1.0, 0.5064], ["Si", 0.3333, 0.3333, 0.5064], ["Si", 0.5, 0.6667, 0.5064], ["Si", 0.5, 0.1667, 0.5064], ["Si", 0.6667, 0.5, 0.5064], ["Si", 0.8333, 0.8333, 0.5064], ["Si", 0.6667, 1.0, 0.5064], ["Si", 0.8333, 0.3333, 0.5064], ["Si", 0.0, 0.6667, 0.5064], ["Si", 0.0, 0.1667, 0.5064], ["C", 0.1667, 0.6667, 0.4921], ["C", 0.3333, 0.0, 0.4921], ["C", 0.1667, 0.1667, 0.4921], ["C", 0.3333, 0.5, 0.4921], ["C", 0.5, 0.8333, 0.4921], ["C", 0.5, 0.3333, 0.4921], ["C", 0.6667, 0.6667, 0.4921], ["C", 0.8333, 0.0, 0.4921], ["C", 0.6667, 0.1667, 0.4921], ["C", 0.8333, 0.5, 0.4921], ["C", 0.0, 0.8333, 0.4921], ["C", 0.0, 0.3333, 0.4921], ["Si", 0.1667, 0.6667, 0.4493], ["Si", 0.3333, 0.0, 0.4493], ["Si", 0.1667, 0.1667, 0.4493], ["Si", 0.3333, 0.5, 0.4493], ["Si", 0.5, 0.8333, 0.4493], ["Si", 0.5, 0.3333, 0.4493], ["Si", 0.6667, 0.6667, 0.4493], ["Si", 0.8333, 0.0, 0.4493], ["Si", 0.6667, 0.1667, 0.4493], ["Si", 0.8333, 0.5, 0.4493], ["Si", 0.0, 0.8333, 0.4493], ["Si", 0.0, 0.3333, 0.4493], ["C", 1.0, 0.5, 0.4352], ["C", 0.1667, 0.8333, 0.4352], ["C", 0.0, 0.0, 0.4352], ["C", 0.1667, 0.3333, 0.4352], ["C", 0.3333, 0.6667, 0.4352], ["C", 0.3333, 0.1667, 0.4352], ["C", 0.5, 0.5, 0.4352], ["C", 0.6667, 0.8333, 0.4352], ["C", 0.5, 1.0, 0.4352], ["C", 0.6667, 0.3333, 0.4352], ["C", 0.8333, 0.6667, 0.4352], ["C", 0.8333, 0.1667, 0.4352], ["Si", 1.0, 0.5, 0.3924], ["Si", 0.1667, 0.8333, 0.3924], ["Si", 0.0, 0.0, 0.3924], ["Si", 0.1667, 0.3333, 0.3924], ["Si", 0.3333, 0.6667, 0.3924], ["Si", 0.3333, 0.1667, 0.3924], ["Si", 0.5, 0.5, 0.3924], ["Si", 0.6667, 0.8333, 0.3924], ["Si", 0.5, 1.0, 0.3924], ["Si", 0.6667, 0.3333, 0.3924], ["Si", 0.8333, 0.6667, 0.3924], ["Si", 0.8333, 0.1667, 0.3924], ["C", 0.1667, 0.6667, 0.3781], ["C", 0.3333, 0.0, 0.3781], ["C", 0.1667, 0.1667, 0.3781], ["C", 0.3333, 0.5, 0.3781], ["C", 0.5, 0.8333, 0.3781], ["C", 0.5, 0.3333, 0.3781], ["C", 0.6667, 0.6667, 0.3781], ["C", 0.8333, 0.0, 0.3781], ["C", 0.6667, 0.1667, 0.3781], ["C", 0.8333, 0.5, 0.3781], ["C", 0.0, 0.8333, 0.3781], ["C", 0.0, 0.3333, 0.3781], ["H", 0.1667, 0.6667, 0.3539], ["H", 0.3333, 0.0, 0.3539], ["H", 0.1667, 0.1667, 0.3539], ["H", 0.3333, 0.5, 0.3539], ["H", 0.5, 0.8333, 0.3539], ["H", 0.5, 0.3333, 0.3539], ["H", 0.6667, 0.6667, 0.3539], ["H", 0.8333, 0.0, 0.3539], ["H", 0.6667, 0.1667, 0.3539], ["H", 0.8333, 0.5, 0.3539], ["H", 0.0, 0.8333, 0.3539], ["H", 0.0, 0.3333, 0.3539], ["Si", 0.9914, 0.4992, 0.9997], ["Si", 0.1624, 0.8345, 0.9984], ["Si", 0.0022, 0.002, 0.9992], ["Si", 0.17, 0.3399, 0.0002], ["Si", 0.3271, 0.6612, 0.0003], ["Si", 0.3367, 0.1655, 0.0007], ["Si", 0.503, 0.5073, 0.0007], ["Si", 0.663, 0.8279, 0.0022], ["Si", 0.4984, 0.0033, 0.0007], ["Si", 0.6712, 0.3373, 0.0006], ["Si", 0.8362, 0.6724, 0.9992], ["Si", 0.8305, 0.165, 0.9989], ["C", 0.1621, 0.6663, 0.0128], ["C", 0.3308, 0.9981, 0.0148], ["C", 0.1693, 0.17, 0.0127], ["C", 0.335, 0.5015, 0.0157], ["C", 0.4963, 0.833, 0.0131], ["C", 0.5013, 0.3361, 0.0127], ["C", 0.6687, 0.6674, 0.0156], ["C", 0.8324, 0.9986, 0.0134], ["C", 0.6664, 0.1677, 0.0143], ["C", 0.8321, 0.5036, 0.0153], ["C", 0.0012, 0.8375, 0.0143], ["C", 0.9981, 0.3337, 0.0131], ["Si", 0.1652, 0.6665, 0.0564], ["Si", 0.3322, 0.999, 0.0571], ["Si", 0.1672, 0.167, 0.0565], ["Si", 0.3337, 0.5002, 0.0575], ["Si", 0.4988, 0.833, 0.0568], ["Si", 0.5003, 0.334, 0.0566], ["Si", 0.6675, 0.6666, 0.0575], ["Si", 0.8334, 0.9994, 0.0567], ["Si", 0.667, 0.167, 0.0569], ["Si", 0.8333, 0.501, 0.0572], ["Si", 0.0002, 0.834, 0.0567], ["Si", 0.9993, 0.3335, 0.0564], ["C", 0.1667, 0.5, 0.0711], ["C", 0.3333, 0.8333, 0.0711], ["C", 0.1667, 1.0, 0.0711], ["C", 0.3333, 0.3333, 0.0711], ["C", 0.5, 0.6667, 0.0711], ["C", 0.5, 0.1667, 0.0711], ["C", 0.6667, 0.5, 0.0711], ["C", 0.8333, 0.8333, 0.0711], ["C", 0.6667, 1.0, 0.0711], ["C", 0.8333, 0.3333, 0.0711], ["C", 0.0, 0.6667, 0.0711], ["C", 0.0, 0.1667, 0.0711], ["Si", 0.1667, 0.5, 0.114], ["Si", 0.3333, 0.8333, 0.114], ["Si", 0.1667, 1.0, 0.114], ["Si", 0.3333, 0.3333, 0.114], ["Si", 0.5, 0.6667, 0.114], ["Si", 0.5, 0.1667, 0.114], ["Si", 0.6667, 0.5, 0.114], ["Si", 0.8333, 0.8333, 0.114], ["Si", 0.6667, 1.0, 0.114], ["Si", 0.8333, 0.3333, 0.114], ["Si", 0.0, 0.6667, 0.114], ["Si", 0.0, 0.1667, 0.114], ["C", 0.1667, 0.6667, 0.1283], ["C", 0.3333, 0.0, 0.1283], ["C", 0.1667, 0.1667, 0.1283], ["C", 0.3333, 0.5, 0.1283], ["C", 0.5, 0.8333, 0.1283], ["C", 0.5, 0.3333, 0.1283], ["C", 0.6667, 0.6667, 0.1283], ["C", 0.8333, 0.0, 0.1283], ["C", 0.6667, 0.1667, 0.1283], ["C", 0.8333, 0.5, 0.1283], ["C", 0.0, 0.8333, 0.1283], ["C", 0.0, 0.3333, 0.1283], ["Si", 0.1667, 0.6667, 0.171], ["Si", 0.3333, 0.0, 0.171], ["Si", 0.1667, 0.1667, 0.171], ["Si", 0.3333, 0.5, 0.171], ["Si", 0.5, 0.8333, 0.171], ["Si", 0.5, 0.3333, 0.171], ["Si", 0.6667, 0.6667, 0.171], ["Si", 0.8333, 0.0, 0.171], ["Si", 0.6667, 0.1667, 0.171], ["Si", 0.8333, 0.5, 0.171], ["Si", 0.0, 0.8333, 0.171], ["Si", 0.0, 0.3333, 0.171], ["C", 1.0, 0.5, 0.1851], ["C", 0.1667, 0.8333, 0.1851], ["C", 0.0, 0.0, 0.1851], ["C", 0.1667, 0.3333, 0.1851], ["C", 0.3333, 0.6667, 0.1851], ["C", 0.3333, 0.1667, 0.1851], ["C", 0.5, 0.5, 0.1851], ["C", 0.6667, 0.8333, 0.1851], ["C", 0.5, 1.0, 0.1851], ["C", 0.6667, 0.3333, 0.1851], ["C", 0.8333, 0.6667, 0.1851], ["C", 0.8333, 0.1667, 0.1851], ["Si", 1.0, 0.5, 0.228], ["Si", 0.1667, 0.8333, 0.228], ["Si", 0.0, 0.0, 0.228], ["Si", 0.1667, 0.3333, 0.228], ["Si", 0.3333, 0.6667, 0.228], ["Si", 0.3333, 0.1667, 0.228], ["Si", 0.5, 0.5, 0.228], ["Si", 0.6667, 0.8333, 0.228], ["Si", 0.5, 1.0, 0.228], ["Si", 0.6667, 0.3333, 0.228], ["Si", 0.8333, 0.6667, 0.228], ["Si", 0.8333, 0.1667, 0.228], ["C", 0.1667, 0.6667, 0.2423], ["C", 0.3333, 0.0, 0.2423], ["C", 0.1667, 0.1667, 0.2423], ["C", 0.3333, 0.5, 0.2423], ["C", 0.5, 0.8333, 0.2423], ["C", 0.5, 0.3333, 0.2423], ["C", 0.6667, 0.6667, 0.2423], ["C", 0.8333, 0.0, 0.2423], ["C", 0.6667, 0.1667, 0.2423], ["C", 0.8333, 0.5, 0.2423], ["C", 0.0, 0.8333, 0.2423], ["C", 0.0, 0.3333, 0.2423], ["H", 0.1667, 0.6667, 0.2665], ["H", 0.3333, 0.0, 0.2665], ["H", 0.1667, 0.1667, 0.2665], ["H", 0.3333, 0.5, 0.2665], ["H", 0.5, 0.8333, 0.2665], ["H", 0.5, 0.3333, 0.2665], ["H", 0.6667, 0.6667, 0.2665], ["H", 0.8333, 0.0, 0.2665], ["H", 0.6667, 0.1667, 0.2665], ["H", 0.8333, 0.5, 0.2665], ["H", 0.0, 0.8333, 0.2665], ["H", 0.0, 0.3333, 0.2665], ["B", 0.2306, 0.4981, 0.9485], ["Sc", 0.1174, 0.8236, 0.8621], ["O", 0.0829, 0.9832, 0.8396], ["O", 0.2259, 0.4721, 0.737], ["B", 0.4072, 0.063, 0.9486], ["Sc", 0.9189, 0.5117, 0.8228], ["O", 0.4952, 0.1656, 0.8101], ["O", 0.6364, 0.9694, 0.804], ["O", 0.4888, 0.0173, 0.9634], ["B", 0.3576, 0.5938, 0.7446], ["O", 0.4292, 0.3466, 0.8882], ["Sc", 0.6221, 0.7765, 0.8786], ["O", 0.2381, 0.4321, 0.8115], ["O", 0.819, 0.4926, 0.9206], ["O", 0.7571, 0.7771, 0.7849], ["O", 0.5871, 0.3876, 0.8385], ["O", 0.4458, 0.8018, 0.8824], ["O", 0.1856, 0.3664, 0.9636], ["Sc", 0.799, 0.1757, 0.8169], ["O", 0.1717, 0.1832, 0.8992], ["B", 0.8073, 0.7064, 0.8571], ["O", 0.1775, 0.2636, 0.7689], ["O", 0.6846, 0.1099, 0.8574], ["O", 0.3957, 0.7116, 0.725], ["O", 0.0443, 0.8996, 0.7763], ["O", 0.5941, 0.2845, 0.713], ["O", 0.9673, 0.9524, 0.718], ["O", 0.0098, 0.2559, 0.7337], ["O", 0.7047, 0.6254, 0.8776], ["B", 0.8184, 0.4409, 0.9485], ["O", 0.9949, 0.995, 0.6569], ["O", 0.8538, 0.6635, 0.6569], ["O", 0.0347, 0.4958, 0.6541], ["O", 0.1983, 0.1981, 0.7024], ["O", 0.9356, 0.1124, 0.8321], ["B", 0.7226, 0.2354, 0.8728], ["O", 0.9064, 0.672, 0.8468], ["O", 0.3273, 0.0525, 0.7699], ["O", 0.9588, 0.4961, 0.9621], ["O", 0.81, 0.8335, 0.8486], ["Sc", 0.8197, 0.9867, 0.9416], ["O", 0.9934, 0.3766, 0.8058], ["Sc", 0.6589, 0.1586, 0.6886], ["B", 0.2869, 0.3142, 0.8885], ["O", 0.153, 0.8087, 0.8115], ["O", 0.2099, 0.9303, 0.7092], ["Sc", 0.0033, 0.6993, 0.9294], ["O", 0.1279, 0.6967, 0.8943], ["O", 0.1338, 0.6277, 0.6985], ["Sc", 0.1816, 0.0474, 0.7384], ["O", 0.508, 0.9544, 0.7113], ["Sc", 0.3219, 0.8585, 0.6878], ["B", 0.4822, 0.1459, 0.7746], ["B", 0.6058, 0.3014, 0.8181], ["O", 0.492, 0.0096, 0.6579], ["O", 0.2957, 0.2526, 0.8138], ["B", 0.8644, 0.1617, 0.741], ["O", 0.5157, 0.6533, 0.8379], ["O", 0.5392, 0.5349, 0.6587], ["O", 0.1651, 0.8332, 0.6553], ["O", 0.8473, 0.6823, 0.963], ["Sc", 0.9838, 0.044, 0.8709], ["O", 0.6271, 0.2165, 0.8962], ["O", 0.7894, 0.1071, 0.7151], ["B", 0.152, 0.5865, 0.6701], ["O", 0.0069, 0.0124, 0.9615], ["O", 0.7395, 0.3387, 0.807], ["Sc", 0.9632, 0.1142, 0.6912], ["Sc", 0.6508, 0.4154, 0.887], ["O", 0.5759, 0.0966, 0.7648], ["O", 0.3093, 0.6314, 0.9638], ["O", 0.2618, 0.407, 0.8714], ["O", 0.0344, 0.8819, 0.9024], ["O", 0.5236, 0.2908, 0.7648], ["Sc", 0.918, 0.9417, 0.8088], ["B", 0.0527, 0.782, 0.79], ["O", 0.8276, 0.1543, 0.6587], ["Sc", 0.0126, 0.8444, 0.6847], ["B", 0.1427, 0.3373, 0.7474], ["B", 0.6392, 0.0156, 0.7729], ["O", 0.3486, 0.1444, 0.963], ["O", 0.6916, 0.5014, 0.7398], ["B", 0.1241, 0.4536, 0.8197], ["O", 0.8193, 0.3724, 0.8636], ["O", 0.5165, 0.5393, 0.964], ["B", 0.6279, 0.6733, 0.6732], ["O", 0.1541, 0.8418, 0.9613], ["O", 0.678, 0.33, 0.6578], ["Sc", 0.8278, 0.7075, 0.75], ["O", 0.8823, 0.4354, 0.7048], ["O", 0.8203, 0.1472, 0.9624], ["O", 0.9432, 0.6465, 0.7827], ["O", 0.2938, 0.6608, 0.6586], ["Sc", 0.1709, 0.0376, 0.9297], ["O", 0.5902, 0.8829, 0.7551], ["O", 0.9483, 0.675, 0.715], ["Sc", 0.2488, 0.6072, 0.8826], ["B", 0.2345, 0.3131, 0.7975], ["Sc", 0.4237, 0.4412, 0.8419], ["B", 0.5755, 0.6675, 0.948], ["Sc", 0.2753, 0.0412, 0.8153], ["O", 0.1378, 0.5554, 0.8401], ["B", 0.504, 0.854, 0.7305], ["O", 0.3617, 0.0301, 0.9198], ["O", 0.6526, 0.7984, 0.658], ["O", 0.4337, 0.5967, 0.7685], ["Sc", 0.4745, 0.0017, 0.8824], ["Sc", 0.5668, 0.7517, 0.7964], ["O", 0.1685, 0.3006, 0.6583], ["B", 0.2375, 0.2315, 0.6731], ["O", 0.8049, 0.9728, 0.8984], ["O", 0.5656, 0.6792, 0.9188], ["O", 0.6546, 0.8063, 0.9643], ["O", 0.6933, 0.3484, 0.9636], ["B", 0.6027, 0.3537, 0.7401], ["O", 0.8119, 0.1184, 0.7691], ["O", 0.3217, 0.1899, 0.6574], ["O", 0.6851, 0.6717, 0.6999], ["B", 0.9856, 0.571, 0.7079], ["O", 0.1968, 0.4967, 0.92], ["O", 0.3228, 0.9806, 0.856], ["Sc", 0.7261, 0.4926, 0.6919]]}, "definitions": "The barrier for holes is the channel's valence edge less the insulator's, and that for electrons is the insulator's conduction edge less the channel's. By our own rule, the glass's valence edge passes over one filled level for every 20 anions, which in oxides usually puts it 0.2 to 0.7 eV under the highest, and with nitrogen can put it further. Its conduction edge passes over up to as many empty levels that are spread over fewer than ten atoms.", "run_times": ["r²SCAN and HSE06 on the channel's crystal (8 atoms): 8 s on 16 vCPUs (Intel Xeon).", "melt, quench and vibrations of the glass with PET-MAD, 6 runs (120 atoms): 2,685 to 4,186 s each on 4 vCPUs (AMD EPYC).", "r²SCAN relaxation of the glass in the DFT code, 6 runs (120 atoms): 204 to 570 s each on 16 vCPUs (AMD EPYC, Intel Xeon).", "levels of the glass in the DFT code, once with HSE06 and twice with dielectric-dependent PBE0, 6 runs (120 atoms): 371 to 1,030 s each on 16 vCPUs (AMD EPYC, Intel Xeon).", "melt and quench of the insulator on the channel with PET-MAD, 10 runs (290 atoms): 714 to 3,155 s each on 16 vCPUs (AMD EPYC, Intel Xeon).", "r²SCAN relaxation of the stack in the DFT code, 10 runs (386 atoms): 198 to 707 s each on 16 vCPUs (AMD EPYC, Intel Xeon)."]}